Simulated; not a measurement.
{"formula": "ZrSnO4", "space_group": "I-4m2", "property": "barrier to an atom's migration", "of": {"atom": "O", "mechanism": "interstitial", "path": "the easiest"}, "method": {"name": "HSE06 in a supercell, on paths from nudged elastic bands in the learned potential PET-MAD", "program": "The DFT code, with UPET 0.3.1 and ASE 3.30 for the paths", "known_error": "In our tests on 21 barriers of charged defects in insulators, nearly all of them vacancies, HSE06 missed the measured one by 0.16 eV on average and was too low in 17, where r²SCAN missed by 0.13 eV; none of those defects was neutral."}, "notes": ["The barrier is the least energy, above the lowest form of one isolated interstitial, at which the hops that were found join into an endless path. The energy to make the interstitial, its binding to other defects, and zero-point motion are left out.", "The supercell has 54 atoms and repeats every 10.0 Å, with the crystal's lattice held. The supercell is neutral, but its interstitial may pass charge to the crystal's bands, and a real one may be charged. The lattice is r²SCAN's, and HSE06's own could give another barrier.", "The potential's own figures, the hops' lengths and the size corrections come from structures that the learned potential PET-MAD relaxed and DFT didn't. The potential was trained on r²SCAN.", "Each energy has its own size correction, for the strain between the defect and its periodic copies, which the potential finds in a cell of 324 atoms.", "HSE06 samples the supercell's whole zone with one special k-point.", "For such a defect a potential can be much farther from DFT than for a simple ion in a salt.", "An element's sites are numbered in the order in which the structure lists them.", "The search follows a limited number of forms and hops, and can miss a lower path.", "Fixed settings of the search for hops, unless a run says otherwise: BFGS relaxes the defect's forms to 0.015 eV/Å or for 150 steps, whichever comes first. Each hop is first relaxed halfway along, in up to 5 of the roomiest ways past the atoms in between. Only hops that may bear on a barrier, and a few more, get a band, by one of those ways. Another way gets one only if its middle lies below that band's top, so a lower way can be missed. A band starts with 5 to 9 images between its ends, and has springs of 1 eV/Å² and the improved tangent. FIRE moves it to 0.3 eV/Å or for 25 steps, and then, with its top image climbing and looser limits for the others, to 0.04 eV/Å or for 80 steps. A band that passes a resting place is split there. A top image that hasn't settled is then moved on its own, by BFGS. A hop is given up if its ends relax to other places, if over 0.12 eV/Å is left on its top image, or if an atom jumps over 2.2 Å between images. In a larger cell BFGS relaxes each form and saddle to 0.01 eV/Å or for 110 steps, with a saddle kept from moving along its unstable mode, or along its band if none is found. It counts as lost there if its fastest atom's distance to one of its 4 nearest neighbours changes by over 0.3 Å. Any band still running 120 minutes into the search is stopped, and so is any relaxation at 180 minutes.", "Fixed settings of the denser bands in PET-MAD: up to 12 hops that still have no saddle, and may decide the easiest path or the barrier that was asked for, get such bands from two starts, and keep the lower. Those have 7 to 35 images between their ends, whatever number the run has set, and springs of 5 eV/Å². FIRE moves them whole for up to 250 steps, and only then do their top images climb, by BFGS. They are given up 220 minutes into the search, and in this potential the search's other two limits on time are 180 minutes longer than usual.", "Fixed settings of DFT's correction of a hop: it takes up to 10 quasi-Newton steps, which start from the potential's force constants and move no atom over 0.2 Å. They end once the next is predicted to change the energy by under 0.02 eV, or 0.06 after the last that is allowed, and that change is added. A saddle whose first forces reach 0.15 eV/Å (rms) is also tested by a step off it, if any step is left. HSE06 takes its own such steps after the semilocal functional's, from that one's geometry and force constants wherever it has settled the cell.", "The values leave out spin–orbit coupling.", "The remaining notes are on the crystal's structure and ground state.", "The gap in r²SCAN is typically 20 to 30% too narrow, by our tests."], "caution": "The crystal's structure or ground state is in some doubt; see the notes after the results.", "values": {"barrier_eV": 1.46, "path_crosses_the_crystal": "along a, or along a like direction in a separate row", "hops_calculated_in_DFT": [{"between": "form A and form B", "atoms_move_in_step": false, "atoms_move_by_Å": [2.57, 0.77, 0.76], "saddle_above_the_lowest_form_eV": 1.46}, {"between": "form B and form B", "atoms_move_in_step": false, "atoms_move_by_Å": [2.56, 0.77], "saddle_above_the_lowest_form_eV": 1.46}, {"between": "form A and form A", "atoms_move_by_Å": [2.01, 0.76, 0.76], "saddle_above_the_lowest_form_eV": 1.46}, {"between": "form A and form C", "atoms_move_by_Å": [2.43, 0.76], "saddle_above_the_lowest_form_eV": 1.66}, {"between": "form B and form C", "atoms_move_by_Å": [2.39, 0.77], "saddle_above_the_lowest_form_eV": 1.67}, {"between": "form A and form A", "atoms_move_in_step": false, "atoms_move_by_Å": [2.46, 0.76, 0.76], "saddle_above_the_lowest_form_eV": 1.72}], "energy_above_the_lowest_form_eV": {"form A": 0.0, "form B": 0.0}, "neighbours_of_the_atom_that_moves_farthest": {"at_the_limiting_saddle": "1 Zr at 1.96 Å and 2 O at 1.82 Å", "nearest_other_atom_there": "O at 2.87 Å", "nearest_Zr_there_had_they_not_moved": "1.86 Å"}, "size_correction_in_the_barrier_eV": -0.06, "by_the_learned_potential_alone": {"barrier_eV": 1.46, "energies_along_the_limiting_hop_without_size_correction_eV": [0.0, 0.4, 1.52, 0.42, 0.03, 0.02, 0.0], "limiting_hop_bows_by_Å": 0.0}}, "structure": {"cell": {"a": 3.969, "c": 10.718}, "sites": [["Zr", "2a", 0, 0, 0], ["Sn", "2c", 0, 0.5, 0.25], ["O", "4e", 0, 0, 0.2027], ["O", "4f", 0, 0.5, 0.0541]], "relaxed_in": "r²SCAN", "starting_structure": "a calculated one from the Alexandria database"}, "ground_state": {"method": "r²SCAN", "program": "dft", "energy_above_hull_meV_per_atom": 86, "magnetic_order": "none"}, "notes_on_the_results": {"notes": ["As the potential relaxes it, without DFT, the interstitial can rest in several forms. Form A is a pair of O atoms 1.51 Å apart, in place of one on a site of O2. Form B, which is as low, is at (0.19, 0.50, 0.04), with 2 Zr at 2.20 Å and 1 O at 1.51 Å. Form C, which is 0.40 eV higher, is at (0.31, 0.00, 0.16), with 1 Zr at 2.09 Å and 1 O at 1.48 Å.", "For comparison, r²SCAN by the DFT code puts the limiting saddle 1.24 eV above the same form of the interstitial, with the same correction for the cell's size, where HSE06 has 1.46. r²SCAN's forces were already small for the interstitial and the saddle, which it left as the potential had relaxed them.", "The interstitial and the saddle were both started with a spin, and ended with none.", "On the interstitial as the potential had relaxed it, HSE06 found forces of 0.16 eV/Å (rms), and took 1 step, which moved atoms by up to 0.03 Å. On the saddle as the potential had relaxed it, HSE06 found forces of 0.14 eV/Å (rms), and took 1 step, which moved atoms by up to 0.20 Å.", "Of 21 candidate hops, the potential has a finished band for 14. The search dropped 5 of the 21 beforehand, for lying over about 5 eV halfway or for sliding to another resting place. With no correction for the cell's size, it has the limiting hop's top at 1.52 eV. The lowest hops that this calculation left to the potential are one from form C to form C, in which 2 atoms move together, by 1.34 and 1.34 Å, with its top at 0.52 eV; one from form C to form C, of 1.47 Å along a, at 1.88 eV; one from form C to form C, of 2.22 Å along ⟨111⟩, at 1.93 eV. Those with no finished band include one from form B to form B, in which 2 atoms move, by 0.77 and 0.77 Å, whose roughly relaxed middle lies at 0.00 eV.", "In the supercell the potential has 1.52 eV for the saddle that limits its own easiest path, and on the same structures, with no atom moved, a second potential, PET-OMat, has 1.08 eV.", "The remaining notes are on the crystal's structure and ground state.", "Another structure of this formula, one from Alexandria in space group Cmmm, lies 44 meV per atom below the crystal."]}, "run_times": {"this_property": ["HSE06 single point, 19 runs: from 4 s (6 atoms, 32 k-points) to 1.8 min (55 atoms, 1 k-point, spin-polarised) on 16 vCPUs, summing to 15 min.", "r²SCAN single point, 11 runs: from 6 s (6 atoms, 32 k-points) to 49 s (55 atoms, 1 k-point, spin-polarised) on 4 vCPUs, summing to 6.1 min.", "The learned potential PET-MAD, relaxations and nudged elastic bands for an interstitial's hops, then single points of the smaller cell in PET-OMat (55 atoms, at least 14 paths, minima and saddles relaxed again with 325 atoms): 2.1 h on 16 vCPUs (Intel Xeon).", "The learned potential PET-MAD, finite-difference Hessian to precondition DFT's steps, 8 runs (55 atoms): 37 to 64 s each on 4 vCPUs (AMD EPYC), summing to 6.8 min.", "Together these used 38 vCPU-hours."]}}